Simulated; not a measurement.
{"formula": "Cu2PtF6", "space_group": "C2/c", "property": "magnetic moments under pressure", "method": {"name": "r²SCAN+rVV10, from cells of slightly less and more volume with the shape and atoms relaxed, at 0 K", "program": "dft", "known_error": "In our tests of r²SCAN on three strongly magnetic metals, the net moment's fall with pressure was within 12% of the measured one in two of them, but three times too small in YFe₂, and in 29 crystals whose d ln m/d ln V was 1 or more, another meta-GGA found no magnetic order in half, and typically differed by a factor of two in the rest."}, "notes": ["The values leave out spin–orbit coupling.", "The remaining notes are on the crystal's structure and ground state.", "Without a U, r²SCAN+rVV10 can turn an insulating oxide or halide with moments into a metal.", "r²SCAN+rVV10 can give a metal moments that are too large, or that the real one lacks, and can choose the wrong order."], "caution": "The crystal's structure or ground state is in some doubt; see the notes after the results.", "structure": {"cell": {"a": 10.238, "b": 8.148, "c": 5.475, "beta": 103.28}, "sites": [["Cu", "8f", 0.1321, 0.1514, 0.1207], ["Pt", "4e", 0, 0.5158, 0.25], ["F", "8f", 0.136, 0.3417, 0.3296], ["F", "8f", 0.1355, 0.3056, 0.8396], ["F", "8f", 0.1225, 0.0282, 0.4081]], "relaxed_in": "r²SCAN+rVV10", "starting_structure": "a calculated one from the Alexandria database"}, "values": {"log_moment_slope_with_log_volume": -0.08, "hydrostatic_bulk_modulus_GPa": 57.7}, "ground_state": {"method": "r²SCAN+rVV10", "program": "dft", "energy_above_hull_meV_per_atom": 97, "magnetic_order": "antiferromagnetic", "kind_of_order_is_decided_in_this_method": false}, "notes_on_the_results": {"notes": ["With 2% less and more volume (steps of 0.02 in ln V), and the shape and atoms relaxed, in the same magnetic order, the pressure changes by +1.26 and −1.05 GPa, which is a bulk modulus of 57.7 GPa. Each 1% of volume changes a by 0.73%, b by 0.11% and c by 0.21%, and the angles too.", "The integral of the spin density's size, which is 0.18 μB per atom, changes by +0.13% when squeezed and by −0.19% when stretched, so d ln m/d ln V is −0.08.", "The remaining notes are on the crystal's structure and ground state.", "The magnetic order is undecided, since the lowest states are too close to rank with confidence."]}, "run_times": {"this_property": ["r²SCAN+rVV10 relaxation in a fixed cell, 9 runs (18 atoms, 448 k-points, spin-polarised): from 83 s (4 steps) to 8.8 min (5 steps) on 16 vCPUs, summing to 36 min."]}}